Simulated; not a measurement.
{"formula": "KRu4O8", "space_group": "I4/m", "property": "magnetic ordering temperature, exchange couplings and magnons", "method": {"name": "r²SCAN linear response, with a classical Monte Carlo", "program": "The DFT code and UppASD 6.0.2"}, "notes": ["These values belong to the calculated collinear order, which may well not be the real one, and another order would have others.", "The spins are turned slightly, with all the electrons free to relax, and the energy is mapped on E = −Σ J e·e over pairs of unit vectors, so a positive J favours parallel spins.", "The Curie–Weiss temperature is much rougher than an ordering temperature, and can have the wrong sign where couplings compete.", "A coupling's neighbours are the number of such pairs that an atom of its first site has, on average.", "An element's sites are numbered as they come in the structure.", "The remaining notes are on the crystal's structure and ground state.", "Without a U, r²SCAN can turn an insulating oxide or halide with moments into a metal.", "r²SCAN can give a metal moments that are too large, or that the real one lacks, and can choose the wrong order."], "caution": "Some of these results are doubtful; see the notes after them.", "values": {"neel_temperature_K": 205, "mean_field_temperature_K": 425, "curie_weiss_temperature_K": -562, "model_keeps_the_order": true, "magnon_bandwidth_meV": 259, "fastest_magnon_speed_km_per_s": 45, "slowest_magnon_speed_km_per_s": 30, "mean_spins_with_what_they_induce_μB": {"Ru": 1.3}, "chief_couplings": [{"pair": "Ru–Ru", "distance_Å": 3.02, "neighbours": 2, "spins": "parallel", "J_meV": 12.7}, {"pair": "Ru–Ru", "distance_Å": 3.16, "neighbours": 2, "spins": "parallel", "J_meV": -23.0}, {"pair": "Ru–Ru", "distance_Å": 3.51, "neighbours": 4, "spins": "opposed", "J_meV": -34.1}, {"pair": "Ru–Ru", "distance_Å": 4.43, "neighbours": 1, "spins": "parallel", "J_meV": -3.1}, {"pair": "Ru–Ru", "distance_Å": 5.06, "neighbours": 2, "spins": "opposed", "J_meV": 4.5}, {"pair": "Ru–Ru", "distance_Å": 6.3, "neighbours": 2, "spins": "parallel", "J_meV": 3.1}, {"pair": "Ru–Ru", "distance_Å": 6.3, "neighbours": 4, "spins": "opposed", "J_meV": -0.2}]}, "structure": {"cell": {"a": 9.868, "c": 3.157}, "sites": [["K", "2a", 0, 0, 0], ["Ru", "8h", 0.1479, 0.331, 0], ["O", "8h", 0.0457, 0.6593, 0], ["O", "8h", 0.3017, 0.6497, 0]], "relaxed_in": "r²SCAN", "starting_structure": "a measured one from the Crystallography Open Database"}, "measured": ["Measurements find no magnetic order (a Pauli paramagnet; quoted by Pautrat and Kobayashi, arXiv:1201.6474, 2012)."], "ground_state": {"method": "r²SCAN", "program": "dft", "energy_above_hull_meV_per_atom": 0, "magnetic_order": "antiferromagnetic"}, "notes_on_the_results": {"notes": ["An oxide or a halide without a gap is often a false metal, whose couplings can be far from the real crystal's.", "In this calculation it is a metal. The moment on O2 (0.12 μB) counts as induced, and not as a spin. Induced moments are by Hirshfeld's partitioning.", "All of one atom's couplings add up to: Ru +110 meV. In such a sum each counts as positive where it favours this order. The model fades them out between 12 and 24 Å, and each sum is of the faded ones, though the chief couplings are given whole. In the model, parallel spins lie 128 meV per spin above this order, with the structure held.", "In the model this order is stable against every small turn, so no spiral, canting or other order lies lower.", "Couplings that oppose this order cancel 39% of those that favour it. The Monte Carlo's figure is sensitive to errors in that share.", "The magnons are from linear spin-wave theory without anisotropy. The higher magnons would be broadened by the electrons' spin flips.", "The response is on a k-mesh of 625 points, with a smearing of 0.1 eV.", "A metal's distant couplings converge slowly. In our test on 142 metals of up to 16 atoms, by the force theorem, a k-mesh 1.5 times as fine, with the couplings faded out by 36 Å, changed the mean-field temperature by a median 1%. It changed those stiffnesses and magnon speeds that we would give as values by a median 3%, and one in ten by over 14%, and it reversed the order's stability against small turns in 9 of the metals.", "The remaining notes are on the crystal's structure and ground state.", "A non-collinear magnetic order, of which none was calculated, is likely to be lower.", "The ground state leaves out spin–orbit coupling, which is strong on Ru, and can change or remove the moments, and with them the order and any gap."]}, "run_times": {"this_property": ["r²SCAN single point (13 atoms, 96 k-points, spin-polarised, light settings): 12 s on 4 vCPUs (AMD EPYC).", "r²SCAN single point with exchange couplings (13 atoms, 625 k-points, spin-polarised): 4.8 min on 16 vCPUs (Intel Xeon).", "UppASD, classical Heisenberg Monte Carlo temperature scan with the model's ground state and spin waves (4 spins and 3,022 couplings per cell, supercells of some thousands of spins): 13 min on 2 vCPUs (Intel Xeon).", "Together these used 1.7 vCPU-hours."]}}